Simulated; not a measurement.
{"material": "amorphous SiO₂/largely crystalline HfO₂ with an oxide layer of 75% Ta and 25% Y", "family": "dipole layers between amorphous silica and largely crystalline hafnia", "design": {"dopant": "Ta", "codopant": "Y", "share": 25}, "added_cations_1e14_per_cm2": {"Ta": 5.44, "Y": 1.81}, "method": "Learned potentials made this structure. NEP89 quenched the two films, and PET-MAD relaxed them, and then, with every mass set to 25 u, melted the middle of the stack at 5000 K, held it at 3200 K for 4.5 ps, cooled it to 1400 K in 9 ps and then to 100 K, and relaxed it. r²SCAN at 500 eV (PAW, Γ point, dipole correction) then relaxed it for up to 12 steps, towards 0.12 eV/Å. Atoms tagged 0 stayed where the potentials put them, and those tagged 2 moved as one body. The undoped stacks' and crystalline oxides' values were calculated beforehand in the DFT code, with the same PAW files. A threshold shift is the vacuum step of a blank, which is the same stack with a layer of HfO₂, less this stack's.", "check_against_measurements": "This method missed its check: for six elements, differences between mean shifts were 0.32 V off, where 0.25 was allowed and predicting no change gives 0.44. That supports a large change's direction, and not its size. The other quantities are unchecked. Measured with Y alone, in other stacks: −0.14 V for 0.1 nm of its oxide, and −0.22 V for 0.7 nm (Zheng et al., IEEE Transactions on Electron Devices, 2022).", "limits": "There is no silicon channel, gate metal or fixed charge, and the layer was put at the interface by hand. The potentials have no explicit long-range electrostatics. PET-MAD's energies favour large dipoles more than r²SCAN's do, so it probably exaggerates differences between layers. The slab's free faces can set its gap. The melt's height is fixed by an assumed volume for each oxide, which the added thickness mostly repeats.", "note": "This is one small glass. Its step scatters from glass to glass by 0.6 to 1.2 V, depending on the layer, so only the mean of many is a prediction. A state's shares are as the DFT code divides it among the atoms, and another division would give other shares.", "zero_of_the_shifts": "The blank only adds HfO₂ to HfO₂, which should shift nothing, yet its vacuum step lies 0.26 ± 0.05 V from that of the stack with no layer, for an unknown cause. So the zero of these shifts is unsure by about that much, and those from the blank were mostly more negative than the measured ones. This layer's mean shift is negative from the blank and positive from the stack with no layer, so the calculation doesn't show which way it moves a threshold.", "threshold_shift_of_all_cells_V": {"mean": -0.207, "standard_error": 0.069, "cells": 126, "mean_from_the_stack_with_no_layer": 0.056}, "r2SCAN": {"vacuum_step_hafnia_less_silica_eV": -0.658, "slab_gap_eV": 3.029, "highest_filled_state_shares": {"O": 0.96, "Si": 0.0, "Hf": 0.04, "Ta": 0.0, "Y": 0.0}, "lowest_empty_state_shares": {"O": 0.33, "Si": 0.01, "Hf": 0.05, "Ta": 0.6, "Y": 0.0}, "threshold_shift_V": -1.248, "largest_force_left_eV_per_angstrom": 0.109, "dopants": {"Ta": {"effective_coordination_number": 5.18, "oxygen_bond_angstrom": 1.957, "share_of_its_oxygens_on_Si": 0.28, "share_of_its_oxygens_on_Hf": 0.59}, "Y": {"effective_coordination_number": 5.55, "oxygen_bond_angstrom": 2.326, "share_of_its_oxygens_on_Si": 0.64, "share_of_its_oxygens_on_Hf": 0.5}}, "Si_O_Si_bridges": 42, "oxygens_on_one_Si": 12, "O_O_bonds": 0}, "structure_from_the_learned_potentials": {"cell_angstrom": [10.5, 10.5, 30.0], "elements": "O O O O O Si O Si O O O O Si O Si O Si O Si O O O O Si O Si Si Si O Si O O O Si O Si Si O Si Si O O Si O O Si O Si O O O O O O O Si Si O O O O Si O O O O O O Si O O Si O Hf O O O O Hf Hf O O Hf O O Hf O O Hf O Hf O O O O O Hf O Hf O O O O O O O Hf O O O Hf Hf Hf O O Hf O Hf Hf O O O Hf Hf Hf O O O O O O Hf Hf Hf O O Hf O O O O O O Hf O Ta O Ta O O Y O O O O O Ta Y O O Ta O O O O O O Ta Ta O", "tags": "00010111010101100110000000010110111000000010110111001100010111111011110112222121121122112121222212112222122121122112121222111122211211121111121211111111111111111111111111", "positions_angstrom": [[1.98, 3.914, 8.138], [7.871, 2.614, 8.256], [5.545, 5.747, 6.76], [5.228, 8.034, 10.644], [4.013, 0.08, 6.18], [4.016, 2.005, 15.193], [4.052, 5.796, 10.328], [1.136, 4.568, 11.977], [9.98, 6.447, 5.378], [4.424, 8.024, 15.047], [4.756, 4.007, 8.527], [6.529, 0.971, 11.894], [0.583, 4.335, 8.867], [7.109, 9.634, 10.042], [3.198, 9.306, 12.259], [0.914, 9.46, 9.117], [7.845, 2.907, 6.641], [1.458, 2.974, 12.27], [2.06, 10.456, 9.68], [8.814, 4.104, 6.119], [8.344, 1.584, 5.805], [6.611, 7.559, 8.437], [1.002, 4.284, 5.724], [5.262, 9.753, 6.796], [1.362, 9.98, 6.603], [8.335, 0.04, 6.328], [10.143, 5.045, 6.218], [2.481, 2.238, 11.296], [5.351, 8.254, 6.172], [7.188, 4.204, 11.658], [10.208, 2.597, 18.583], [2.798, 0.661, 8.431], [10.219, 4.715, 12.772], [7.741, 0.105, 11.157], [3.712, 3.618, 15.302], [9.176, 7.733, 6.016], [5.084, 4.227, 6.958], [10.095, 8.07, 7.313], [2.203, 3.553, 6.55], [0.196, 9.522, 7.668], [6.27, 3.27, 6.39], [4.989, 9.603, 8.383], [5.075, 0.885, 12.603], [9.394, 0.018, 7.583], [8.72, 1.117, 10.363], [4.461, 4.25, 10.072], [2.123, 1.965, 6.245], [4.409, 6.896, 11.439], [5.172, 1.68, 14.018], [5.732, 3.851, 11.001], [6.756, 10.362, 6.667], [8.835, 9.25, 5.399], [3.207, 7.692, 12.245], [4.662, 9.831, 12.808], [10.26, 2.956, 9.04], [2.582, 0.539, 6.832], [6.294, 7.138, 6.889], [3.014, 9.648, 10.686], [7.734, 7.048, 6.208], [7.227, 3.797, 13.256], [8.312, 3.617, 10.68], [9.97, 4.941, 14.348], [7.407, 5.807, 11.865], [2.364, 5.324, 12.652], [1.514, 1.186, 10.552], [10.331, 5.324, 7.821], [5.103, 6.262, 12.757], [0.844, 4.905, 10.379], [8.795, 2.541, 9.58], [0.722, 0.26, 16.902], [3.7, 4.014, 6.141], [5.959, 8.709, 9.383], [5.108, 1.888, 16.418], [1.7, 7.492, 23.094], [5.197, 0.808, 24.622], [10.449, 1.122, 22.796], [5.196, 3.616, 24.56], [0.22, 7.951, 18.514], [8.7, 2.241, 23.089], [6.936, 3.348, 20.372], [7.328, 10.349, 14.896], [1.697, 0.809, 24.617], [3.68, 3.528, 20.364], [2.728, 1.023, 15.163], [5.201, 8.869, 24.568], [5.2, 7.493, 23.099], [0.314, 5.222, 19.752], [8.656, 7.859, 20.966], [3.45, 10.157, 24.194], [1.337, 7.607, 20.848], [10.451, 10.159, 24.192], [6.729, 7.424, 19.056], [3.449, 1.123, 22.802], [8.7, 6.056, 24.619], [5.194, 6.055, 24.622], [6.953, 8.901, 22.617], [0.334, 7.228, 16.184], [10.449, 6.375, 22.8], [10.331, 8.831, 20.476], [5.248, 7.726, 21.019], [1.698, 6.055, 24.615], [3.449, 6.376, 22.799], [1.696, 3.616, 24.555], [6.948, 6.376, 22.807], [3.371, 0.463, 18.474], [3.442, 3.645, 22.605], [10.446, 4.905, 24.184], [0.706, 10.388, 19.519], [10.449, 8.896, 22.614], [6.691, 2.088, 18.81], [10.422, 3.429, 20.429], [3.445, 4.906, 24.186], [5.198, 2.241, 23.093], [8.717, 2.427, 20.996], [3.049, 5.449, 19.883], [6.95, 10.159, 24.198], [5.166, 2.344, 20.996], [1.698, 2.24, 23.086], [9.688, 0.695, 18.073], [1.702, 8.867, 24.563], [8.698, 3.617, 24.558], [10.444, 3.647, 22.601], [8.9, 3.892, 17.396], [2.07, 9.586, 18.18], [8.337, 7.67, 17.853], [8.621, 1.717, 16.811], [6.947, 3.65, 22.607], [6.949, 1.126, 22.808], [8.701, 8.868, 24.571], [0.767, 5.764, 14.917], [1.834, 8.746, 16.17], [6.947, 4.906, 24.191], [4.812, 6.565, 19.386], [6.821, 8.837, 20.506], [8.628, 9.566, 19.001], [8.704, 0.81, 24.619], [5.144, 4.082, 16.802], [1.768, 2.741, 20.813], [8.223, 4.368, 19.202], [4.245, 3.015, 18.485], [9.997, 0.388, 14.491], [3.458, 8.899, 22.612], [9.141, 8.645, 16.263], [8.7, 7.495, 23.1], [3.762, 1.502, 11.936], [1.232, 10.198, 14.958], [8.543, 9.815, 12.348], [5.957, 8.837, 15.58], [5.477, 4.835, 20.245], [9.319, 6.014, 17.186], [3.49, 5.966, 14.334], [9.571, 3.667, 15.277], [5.536, 10.003, 17.011], [0.087, 8.468, 14.329], [5.792, 10.285, 19.681], [3.192, 3.332, 10.38], [5.221, 0.959, 18.309], [7.65, 2.202, 14.939], [2.049, 9.858, 13.245], [1.661, 6.159, 17.325], [6.913, 6.015, 13.741], [7.109, 3.795, 16.513], [5.66, 5.372, 14.999], [6.802, 7.565, 16.565], [7.192, 7.981, 14.001], [8.684, 5.951, 14.468], [4.736, 5.793, 17.568], [8.821, 9.294, 14.189], [1.593, 6.477, 19.163], [3.093, 7.929, 18.845]]}, "structure_after_r2SCAN": {"cell_angstrom": [10.5, 10.5, 30.0], "elements": "O O O O O Si O Si O O O O Si O Si O Si O Si O O O O Si O Si Si Si O Si O O O Si O Si Si O Si Si O O Si O O Si O Si O O O O O O O Si Si O O O O Si O O O O O O Si O O Si O Hf O O O O Hf Hf O O Hf O O Hf O O Hf O Hf O O O O O Hf O Hf O O O O O O O Hf O O O Hf Hf Hf O O Hf O Hf Hf O O O Hf Hf Hf O O O O O O Hf Hf Hf O O Hf O O O O O O Hf O Ta O Ta O O Y O O O O O Ta Y O O Ta O O O O O O Ta Ta O", "tags": "00010111010101100110000000010110111000000010110111001100010111111011110112222121121122112121222212112222122121122112121222111122211211121111121211111111111111111111111111", "positions_angstrom": [[1.98, 3.914, 8.138], [7.871, 2.614, 8.256], [5.545, 5.747, 6.76], [5.224, 8.11, 10.648], [4.013, 0.08, 6.18], [3.895, 2.272, 15.043], [4.01, 5.893, 10.252], [1.101, 4.621, 11.956], [9.98, 6.447, 5.378], [4.238, 8.163, 14.926], [4.756, 4.007, 8.527], [6.462, 1.04, 11.803], [0.583, 4.335, 8.867], [7.119, 9.686, 9.969], [3.165, 9.402, 12.267], [0.914, 9.46, 9.117], [7.845, 2.907, 6.641], [1.436, 3.026, 12.251], [2.035, 10.487, 9.679], [8.814, 4.104, 6.119], [8.344, 1.584, 5.805], [6.611, 7.559, 8.437], [1.002, 4.284, 5.724], [5.262, 9.753, 6.796], [1.362, 9.98, 6.603], [8.335, 0.04, 6.328], [10.143, 5.045, 6.218], [2.43, 2.302, 11.235], [5.351, 8.254, 6.172], [7.154, 4.345, 11.606], [10.062, 2.892, 18.438], [2.798, 0.661, 8.431], [10.181, 4.783, 12.736], [7.691, 0.175, 11.096], [3.597, 3.872, 15.196], [9.176, 7.733, 6.016], [5.084, 4.227, 6.958], [10.095, 8.07, 7.313], [2.203, 3.553, 6.55], [0.196, 9.522, 7.668], [6.27, 3.27, 6.39], [4.989, 9.603, 8.383], [5.022, 0.999, 12.528], [9.394, 0.018, 7.583], [8.698, 1.196, 10.369], [4.424, 4.334, 10.05], [2.123, 1.965, 6.245], [4.347, 6.979, 11.39], [5.048, 1.932, 13.861], [5.691, 3.956, 10.984], [6.756, 10.362, 6.667], [8.835, 9.25, 5.399], [3.17, 7.786, 12.226], [4.619, 9.955, 12.866], [10.26, 2.956, 9.04], [2.582, 0.539, 6.832], [6.294, 7.138, 6.889], [3.006, 9.707, 10.684], [7.734, 7.048, 6.208], [7.181, 3.964, 13.208], [8.274, 3.717, 10.64], [9.903, 5.141, 14.278], [7.355, 5.948, 11.78], [2.316, 5.41, 12.596], [1.463, 1.244, 10.499], [10.331, 5.324, 7.821], [5.035, 6.322, 12.689], [0.81, 4.936, 10.358], [8.781, 2.606, 9.585], [0.577, 0.542, 16.762], [3.7, 4.014, 6.141], [5.97, 8.729, 9.37], [5.045, 2.173, 16.234], [1.397, 7.851, 22.926], [4.895, 1.168, 24.454], [10.147, 1.481, 22.628], [4.894, 3.975, 24.392], [0.031, 8.259, 18.379], [8.398, 2.6, 22.921], [6.668, 3.674, 20.211], [7.169, 10.568, 14.764], [1.395, 1.168, 24.449], [3.358, 3.809, 20.177], [2.632, 1.268, 15.041], [4.898, 9.228, 24.4], [4.898, 7.852, 22.931], [0.098, 5.567, 19.685], [8.39, 8.192, 20.798], [3.148, 10.516, 24.026], [1.096, 7.966, 20.715], [10.148, 10.518, 24.024], [6.514, 7.713, 18.914], [3.146, 1.482, 22.634], [8.397, 6.415, 24.451], [4.892, 6.414, 24.454], [6.651, 9.26, 22.449], [0.171, 7.448, 16.086], [10.146, 6.734, 22.632], [10.079, 9.173, 20.332], [4.965, 8.073, 20.826], [1.395, 6.414, 24.447], [3.146, 6.735, 22.631], [1.393, 3.975, 24.387], [6.646, 6.736, 22.639], [3.159, 0.751, 18.394], [3.14, 4.004, 22.437], [10.144, 5.264, 24.016], [0.516, 10.693, 19.394], [10.146, 9.255, 22.446], [6.313, 2.578, 18.565], [10.08, 3.772, 20.28], [3.143, 5.265, 24.018], [4.895, 2.6, 22.925], [8.417, 2.678, 20.836], [2.847, 5.768, 19.779], [6.648, 10.518, 24.03], [4.874, 2.68, 20.822], [1.395, 2.6, 22.918], [9.562, 0.996, 17.945], [1.4, 9.226, 24.395], [8.395, 3.976, 24.39], [10.142, 4.006, 22.433], [8.765, 4.176, 17.278], [1.876, 9.86, 18.072], [8.159, 7.976, 17.753], [8.404, 1.958, 16.733], [6.645, 4.009, 22.439], [6.647, 1.485, 22.64], [8.398, 9.227, 24.403], [0.692, 5.989, 14.83], [1.681, 9.001, 16.093], [6.645, 5.265, 24.023], [4.593, 6.878, 19.181], [6.562, 9.139, 20.354], [8.462, 9.875, 18.841], [8.401, 1.169, 24.451], [5.006, 4.338, 16.771], [1.46, 3.08, 20.655], [8.161, 4.615, 19.168], [3.875, 3.277, 18.287], [9.868, 0.581, 14.379], [3.155, 9.258, 22.444], [8.979, 8.875, 16.132], [8.398, 7.854, 22.931], [3.722, 1.514, 11.775], [1.11, 10.416, 14.854], [8.471, 9.879, 12.273], [5.727, 9.089, 15.406], [5.261, 5.133, 19.974], [9.133, 6.302, 17.093], [3.387, 6.113, 14.296], [9.484, 3.927, 15.268], [5.21, 10.287, 16.786], [-0.016, 8.688, 14.248], [5.699, 10.654, 19.448], [3.143, 3.443, 10.381], [4.963, 1.259, 18.122], [7.379, 2.422, 14.915], [1.993, 9.995, 13.189], [1.459, 6.412, 17.257], [6.831, 6.206, 13.66], [6.981, 4.108, 16.455], [5.612, 5.57, 14.941], [6.613, 7.926, 16.476], [7.035, 8.163, 13.922], [8.643, 6.187, 14.334], [4.469, 6.083, 17.364], [8.695, 9.483, 14.136], [1.379, 6.784, 19.085], [2.892, 8.217, 18.714]]}, "run_times": ["melt and quench of 2 cells with the learned potential PET-MAD, 64 runs (170 atoms): 2,291 to 6,774 s each on 4 vCPUs (AMD EPYC, Intel Xeon).", "r²SCAN relaxation, 128 runs (170 atoms): 118 to 1,296 s each on 16 vCPUs (AMD EPYC, Intel Xeon).", "HSE06 single point, 4 runs (170 atoms): 442 to 1,157 s each on 16 vCPUs (AMD EPYC)."]}